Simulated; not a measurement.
{"formula": "ZrNi2Ir", "space_group": "Pmmn", "property": "magnetic ground state among collinear orders", "method": {"name": "r²SCAN", "program": "dft", "known_error": "On metals of V to Ni other than oxides and halides in our tests, it told rightly whether a magnet has a net moment or is an antiferromagnet in 82 of 96, made strong magnets' net moments 14% too large on average, and gave moments to 13 of 22 that have no magnetic order. Its competing phases and elements may have used any of our builds. Put on one zero, their energies agreed within 0.13 meV per atom in nine of ten, but about one magnetic run in fifty ended in another state."}, "notes": ["The moments are spins alone, and a site's is that within a sphere whose radius is about 0.4 of its atom's shortest bond.", "The values with spin–orbit coupling rest on a further run, with no atom moved and the spins started along c. All the others leave it out.", "Moments that are too large can reverse the polarisation's sign, as they do in iron.", "In our tests r²SCAN made most magnetic metals' net moments too large, a few by over half. A weak moment can be several times too large, and even a large one may not be real."], "caution": "Some of these results are doubtful; see the notes after them.", "values": {"magnetic_order": "ferromagnetic", "kind_of_order_is_decided_in_this_method": true, "net_moment_μB_per_formula_unit": 0.59, "magnetisation_T": 0.12, "site_moments_μB": {"Zr": -0.07, "Ni": 0.32, "Ir": 0.16}, "spin_polarisation_at_fermi_level_percent": -48, "with_spin_orbit": {"sizes_of_spin_moments_μB": {"Ni": 0.31, "Ir": 0.16}, "net_spin_moment_μB_per_formula_unit": 0.59}, "without_it_on_the_same_k_points": {"sizes_of_spin_moments_μB": {"Ni": 0.32, "Ir": 0.16}, "net_spin_moment_μB_per_formula_unit": 0.6}, "list_of_orders": [{"order": "parallel spins", "energy_meV_per_magnetic_atom": 0}, {"order": "spins opposed in all of the Ni–Ni pairs at 4.00 Å (0.2 μB on Ni and 0.1 μB on Ir)", "energy_meV_per_magnetic_atom": 7.0}, {"order": "no moments", "energy_meV_per_magnetic_atom": 7.2}]}, "structure": {"origin_choice": 2, "cell": {"a": 4.288, "b": 5.43, "c": 4.808}, "sites": [["Zr", "2a", 0.25, 0.25, 0.1509], ["Ni", "4e", 0.25, 0.0111, 0.6492], ["Ir", "2b", 0.25, 0.75, 0.2084]], "relaxed_in": "r²SCAN", "starting_structure": "a calculated one from the Alexandria database"}, "ground_state": {"method": "r²SCAN", "program": "dft", "energy_above_hull_meV_per_atom": 39}, "notes_on_the_results": {"notes": ["By their coarse meshes of k-points, the list's energies can be several meV off.", "The polarisation is averaged over about 0.1 eV, and is negative since it favours the minority spin.", "DFT often gives a metal weak moments that the real one lacks, so this one's may not be real.", "This is the lowest state found from 18 collinear starts. The list's distances and energies, per Ni or Ir atom, are from rougher runs with fewer k-points, on the structure relaxed from parallel spins. With the two compared states relaxed and with the full k-points, the best other state, which has no moments, lies 5.7 meV per Ni or Ir atom higher."]}}